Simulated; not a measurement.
{"formula": "La2Zn2Si", "space_group": "C2/m", "property": "Bader charges", "method": {"name": "r²SCAN, with Bader's analysis of the density", "program": "our DFT code", "known_error": "In our tests on over 100 crystals, our DFT code's and VASP's mean charges of an element differed by 0.01 e in the median, and by about 0.3 e at most, in perchlorates, where our DFT code's match a calculation with all the electrons."}, "notes": ["Sites are numbered by element in the order of the structure's list, and are given only where an element's atoms differ by 0.05 e or more.", "A Bader charge is not an oxidation state: in a salt it's usually smaller, and in an alloy it also counts how the atoms share the space.", "Our own script averages the atoms' charges, and gives any maximum of the density on a bond between two like atoms of a non-metal or metalloid to those atoms.", "Electrons between the atoms, as in an electride, count as an atom's unless the density has a maximum there."], "values": {"mean_charges_e": {"La": 1.31, "Zn": -0.72, "Si": -1.19}, "charges_of_unlike_sites_e": {"La1": 1.2, "La2": 1.43, "Zn1": -0.49, "Zn2": -0.95}, "mean_basin_volumes_Å3": {"La": 25.5, "Zn": 23.0, "Si": 25.6}}, "structure": {"cell": {"a": 11.547, "b": 4.186, "c": 11.253, "beta": 115.54}, "sites": [["La", "4i", 0.1099, 0, 0.3969], ["La", "4i", 0.2915, 0, 0.8588], ["Zn", "4i", 0.0377, 0, 0.9144], ["Zn", "4i", 0.3852, 0, 0.3813], ["Si", "4i", 0.4337, 0, 0.1837]], "relaxed_in": "r²SCAN", "starting_structure": "a calculated one from the Alexandria database"}, "ground_state": {"method": "r²SCAN", "program": "our DFT code", "energy_above_hull_meV_per_atom": 46, "magnetic_order": "none"}, "run_times": {"this_property": ["Our DFT code, r²SCAN single point with Bader charges (10 atoms, 400 k-points): 21 s on 16 vCPUs (AMD EPYC)."]}}